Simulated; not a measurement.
{"material": "a (001) superlattice of rutile TiO₂ and GeO₂, with 2 and 2 planes of cations in turn, stress-free", "wanted": "its permittivity, soft modes and gap, as a capacitor's dielectric", "series": ["a (001) superlattice of rutile TiO₂ and another oxide, with 2 and 2 planes of cations in turn, stress-free: that oxide changes", "a (hkl) superlattice of rutile TiO₂ and GeO₂, with 2 and 2 planes of cations in turn, stress-free: the layers' plane changes", "a (001) superlattice of rutile TiO₂ and GeO₂, stress-free: the number of planes of each changes"], "method": "Plane-wave PAW DFT in VASP 6.6.1 (a patched build, r10), at 0 K and without spin, in a neutral periodic cell, Ti₂Ge₂O₈. It has a cutoff of 600 eV, mostly the GW potentials, a correction for Pulay stress, and 24 k-points, moved a quarter of a step off Γ. The learned potential PET-MAD searched for distortions from 34 shaken starts, and PBEsol relaxed its lowest minimum. Each functional relaxed the atoms and the lattice itself, and went on downhill wherever a vibration at Γ was unstable, alone or with a strain, whose stiffness was taken from the learned potential. So only distortions with this cell's period were tried. Force constants are by central differences: along all 33 directions in PBEsol, and along the soft and polar ones (9 in r²SCAN+rVV10 and 9 in the LDA) in the others, with PBEsol's between the rest. Optical permittivities and Born charges are by perturbation theory, which VASP doesn't have for meta-GGAs. So each permittivity that is labelled r²SCAN+rVV10 has that functional's structure and forces, but PBEsol's optical part and Born charges on that structure. For fields of 1 MV/cm, the atoms are relaxed at fixed strain under the field's forces on their zero-field Born charges, with the symmetry that the field leaves. Gaps are on a finer mesh through Γ. A hybrid's is for the r²SCAN+rVV10 structure, as PBEsol's gap there plus the hybrid's change from it on a coarse mesh. The dielectric-dependent hybrid is PBE0 with its share of exact exchange set to 1 over PBEsol's mean optical permittivity there. In r²SCAN+rVV10 the force on an atom of Ge has a numerical ripple as it crosses the real-space grid. That was measured by sliding the whole crystal rigidly, at one k-point, and taken off the force constants, though some of it remains in the structure and in the values in a field. ", "definitions": "Permittivities are relative and at fixed strain, for one domain with classical ions at 0 K, and have no part from moving walls, hopping defects or carriers. a, b and c are the conventional axes of the ideal rutile structure, as this cell deforms them. Where it shears them, values along a, b and c are along the three perpendicular directions that lie nearest to them. A mean is a third of the trace. A numerical range is for every force constant being 0.1 eV/Å² stiffer or softer, and a permittivity is given as over a value where a direction that carries a dipole is too flat to resolve. The permittivity between two fields is the change in electric displacement over the change in field, each applied to the relaxed cell. An axis's soft mode is the lowest transverse vibration that gives at least a tenth of the ions' permittivity along it, or else the one that gives most. Where several give about a tenth, a slight change in the forces can change which that is. A negative frequency is an imaginary one. A polar distortion is one that allows a polarisation which the ions on their ideal sites wouldn't, and may be only a dopant's off-centring. Shifts are from the nearest ideal sites, less the anions' mean shift. Their polarisation has no part from the electrons, and includes that of the atoms that move around a dopant or vacancy, which isn't ferroelectricity. Space groups hold within 0.012 Å, and coordinations are Hoppe's effective ones. A cell's framework is the bonds of the cations on Ti's sites, up to 1.3 times each one's mean length. The cell counts as its phase while it keeps most of the ideal framework's bonds, gains few others, and keeps roughly its shape, so it may be tilted, distorted, or rebuilt around a dopant.", "known_errors": ["Against measurements, where the first method is judged by marks that were set beforehand. In these checks alone, a cell with any polar distortion counts as having a 1/ε of 0, since none of the measured crystals is ferroelectric.", "1/ε of rutile, anatase, SnO₂ and GeO₂ at room temperature, in r²SCAN+rVV10, PBEsol and the LDA: 7 values are off by a mean 27%, 31% and 21%, or with signs −23%, −31% and −19% (mark 20%). That misses.", "1/ε of rutile, titanates and BaZrO₃ under 50 K, in r²SCAN+rVV10, PBEsol and the LDA: 6 values are off by a mean 32%, 49% and 31%, or with signs −27%, −49% and −2.7% (mark 20%). That misses.", "1/ε between undoped oxides or their axes, in r²SCAN+rVV10, PBEsol and the LDA: 20 changes are off by 23%, 24% and 26% of their mean size (mark 50%); the sign is right in 20, 20 and 20 of 20 (mark 80%). That passes. Scored again afterwards, with each polar cell's own permittivity: 20 changes are off by 24%, 26% and 26% of their mean size; the sign is right in 20, 19 and 20 of 20.", "SrTiO₃'s permittivity between ±1 MV/cm at room temperature, from a fit that is probably extrapolated, and which of two directions in rutile a field lowers more, in r²SCAN+rVV10, PBEsol and the LDA: 1 value is off by 39%, 54% and 17%, or with signs 39%, 54% and 17% (mark 30%); the sign is right in 1, 1 and 1 of 1 (mark 100%). That misses.", "Undoped oxides' soft modes at room temperature, in r²SCAN+rVV10, PBEsol and the LDA: 11 values are off by a mean 17%, 27% and 15%, or with signs −14%, −27% and −9% (mark 15%). That misses.", "Undoped oxides' lattice constants at room temperature, in r²SCAN+rVV10, PBEsol and the LDA: 12 values are off by a mean 0.2%, 0.3% and 1.2%, or with signs −0.2%, −0.3% and −1.2% (mark 0.5%). That passes.", "Undoped oxides' optical permittivity, which for the first method is PBEsol's on its structure, in r²SCAN+rVV10, PBEsol and the LDA: 7 values are off by a mean 15%, 16% and 15%, or with signs 15%, 16% and 15% (mark 10%). That misses.", "Undoped oxides' gaps, mostly optical ones, in HSE06, the dielectric-dependent hybrid, r²SCAN+rVV10, PBEsol and the LDA: 18 values are off by a mean 8%, 6%, 29%, 42% and 40%, or with signs −2.6%, 3.0%, −29%, −42% and −40% (mark 10%); 11 changes are off by 38%, 20%, 38%, 48% and 43% of their mean size (mark 50%); the sign is right in 10, 11, 10, 9 and 10 of 11 (mark 80%). That passes.", "No superlattice has a check against measurements.", "Undoped rutile TiO₂ is much too soft here. Its permittivity in r²SCAN+rVV10 is about 270 along a and 440 along c, against a measured 90 and 167 at room temperature, and 115 and 251 at 4 K (Samara and Peercy). So it probably turns polar too readily with strain or dopants. In PBEsol even the stress-free crystal distorts, by its vibration at (½, ½, ¼), which the real one doesn't.", "A ferroelectric cell's permittivity is that of one frozen domain. So a dopant or strain that makes it more polar can lower it here, and yet raise it at room temperature, by bringing the Curie point nearer. No such permittivity has a check against measurements.", "A finer k-mesh moved a soft mode's force constant by up to 0.1 eV/Å² in rutile, anatase and SrTiO₃, which is about 3% of a permittivity of 100, and 30% of one of 1,000. Equivalent axes can differ by as much. Four cases were repeated whole on finer meshes, which moved their gaps by under 1%.", "In the first 63 repeats in Quantum ESPRESSO, with other potentials, PBEsol's 1/ε differed by a median 3%. Soft crystals differed more: KTaO₃'s permittivity was about 330 here and 2,500 there, and BaO's 109 and 75.", "The learned potential slightly favours polar forms. Of the first 135 cells that were searched again from another seed, two ended lower, by 1 and 4 meV per formula unit. "], "static_permittivity_normal_to_the_layers": {"r²SCAN+rVV10": 28.7, "PBEsol": 31.1, "LDA": 29.2}, "static_permittivity_along_a_b_c": {"r²SCAN+rVV10": [116, 116, 28.7], "PBEsol": [367, 367, 31.1], "LDA": [166, 166, 29.2]}, "mean_static_permittivity": {"r²SCAN+rVV10": 86.8, "PBEsol": 255, "LDA": 120}, "optical_permittivity_along_a_b_c": {"PBEsol on the r²SCAN+rVV10 structure": [5.93, 5.93, 6.66], "PBEsol": [5.92, 5.92, 6.69], "LDA": [5.9, 5.9, 6.61]}, "normal to the layers": {"static_permittivity's_numerical_range": {"r²SCAN+rVV10": [28.5, 28.8], "PBEsol": [31.0, 31.3], "LDA": [29.0, 29.3]}, "permittivity_between_fields_of_±1_MV_per_cm": {"r²SCAN+rVV10": 28.8, "PBEsol": 31.1, "LDA": 29.2}, "polarisation_gained_in_each_field_uC_per_cm2": {"r²SCAN+rVV10": [2.46, 2.46], "PBEsol": [2.67, 2.67], "LDA": [2.49, 2.49]}, "energy_stored_in_each_field_J_per_cm3": {"r²SCAN+rVV10": [1.23, 1.23], "PBEsol": [1.33, 1.33], "LDA": [1.25, 1.25]}}, "soft_mode_along_a_b_c_per_cm": {"r²SCAN+rVV10": [84, 84, 365], "PBEsol": [45, 45, 346], "LDA": [66, 66, 363]}, "its_share_of_the_ions'_permittivity": {"r²SCAN+rVV10": [0.8, 0.8, 0.97], "PBEsol": [0.93, 0.93, 0.99], "LDA": [0.86, 0.86, 0.98]}, "the_cell's_lowest_and_highest_optical_vibration_per_cm": {"PBEsol": [45, 799]}, "gap_eV": {"r²SCAN+rVV10": 1.95, "PBEsol": 1.47, "LDA": 1.43, "HSE06": 3.29, "dielectric-dependent hybrid": 3.14}, "dielectric-dependent_hybrid's_share_of_exact_exchange": 0.162, "space_group": {"r²SCAN+rVV10": "P-42_1m", "PBEsol": "P-42_1m", "LDA": "P-42_1m"}, "a_b_c_A": {"r²SCAN+rVV10": [4.482, 4.482, 2.935], "PBEsol": [4.495, 4.495, 2.938], "LDA": [4.454, 4.454, 2.919]}, "angles_deg": {"r²SCAN+rVV10": [90.0, 90.0, 90.0], "PBEsol": [90.0, 90.0, 90.0], "LDA": [90.0, 90.0, 90.0]}, "volume_per_formula_unit_A3": {"r²SCAN+rVV10": 29.48, "PBEsol": 29.68, "LDA": 28.95}, "mean_polar_shift_of_Ti_along_a_b_c_A": {"r²SCAN+rVV10": [0.0, 0.0, 0.0], "PBEsol": [0.0, 0.0, 0.0], "LDA": [0.0, 0.0, 0.0]}, "what_explains_them_in_r²SCAN+rVV10": {"by_element": {"Ti": {"mean_bond_A": 1.951, "shortest_bond_A": 1.948, "coordination": 6.0, "largest_shift_A": 0.0, "mean_PBEsol_born_charge_along_a_b_c_e": [6.25, 6.25, 6.44]}, "Ge": {"mean_bond_A": 1.897, "shortest_bond_A": 1.886, "coordination": 6.0, "largest_shift_A": 0.02, "mean_PBEsol_born_charge_along_a_b_c_e": [4.26, 4.26, 5.38]}, "O": {"largest_shift_A": 0.05, "mean_PBEsol_born_charge_along_a_b_c_e": [-2.63, -2.63, -2.96]}}, "framework's_bonds": {"ideal": 24, "lost": 0, "new": 0}, "valence_edge": {"over_the_mean_potential_at_the_oxygen_cores_eV": 123.0, "elements'_shares": {"O": 0.99}}, "conduction_edge": {"over_the_mean_potential_at_the_oxygen_cores_eV": 124.95, "elements'_shares": {"Ti": 0.85, "Ge": 0.09, "O": 0.05}}}, "changes": {"from": "rutile TiO₂, stress-free", "1000 over the mean static permittivity": {"r²SCAN+rVV10": 8.4, "PBEsol": 1.8, "LDA": 4.2, "methods_agree_on_the_sign": "yes"}, "the gap, in eV": {"r²SCAN+rVV10": -0.26, "PBEsol": -0.4, "LDA": -0.41, "HSE06": -0.11, "dielectric-dependent hybrid": 0.14, "methods_agree_on_the_sign": "no"}}, "r²SCAN+rVV10_structure": {"cell_A": [[4.482, 0.0, 0.0], [0.0, 4.482, 0.0], [0.0, 0.0, 5.871]], "fractional_positions": {"Ti": "0.0000 0.0000 0.9994; 0.5000 0.5000 0.2506", "Ge": "0.0000 0.0000 0.5040; 0.5000 0.5000 0.7460", "O": "0.3080 0.3080 0.9915; 0.6920 0.6920 0.9915; 0.1920 0.8080 0.2585; 0.8080 0.1920 0.2585; 0.3014 0.3014 0.5046; 0.6986 0.6986 0.5046; 0.1986 0.8014 0.7454; 0.8014 0.1986 0.7454"}}, "run_times": ["a search with the learned potential PET-MAD, 3 runs (12 to 24 atoms): 33 to 63 s each on 16 vCPUs (AMD EPYC).", "PBEsol relaxation in VASP, 8 runs (12 to 24 atoms): 47 to 577 s each on 16 vCPUs (AMD EPYC, Intel Xeon).", "PBEsol forces on displaced atoms in VASP, 10 runs (12 to 24 atoms): 484 to 931 s each on 16 vCPUs (AMD EPYC, Intel Xeon).", "r²SCAN+rVV10 relaxation in VASP, 5 runs (12 to 24 atoms): 721 to 1,492 s each on 16 vCPUs (AMD EPYC, Intel Xeon).", "PBEsol permittivity and Born charges by perturbation theory in VASP, 4 runs (12 to 24 atoms): 504 to 1,226 s each on 16 vCPUs (AMD EPYC).", "r²SCAN+rVV10 forces on displaced atoms in VASP, 5 runs (12 to 24 atoms): 521 to 924 s each on 16 vCPUs (AMD EPYC, Intel Xeon).", "r²SCAN+rVV10 forces on a crystal that slides across the grid in VASP, 3 runs (12 to 24 atoms): 154 to 209 s each on 16 vCPUs (Intel Xeon).", "r²SCAN+rVV10 relaxation under constant forces in VASP (12 atoms): 308 s on 16 vCPUs (AMD EPYC).", "r²SCAN+rVV10 levels on a fine mesh in VASP (12 atoms): 221 s on 16 vCPUs (Intel Xeon).", "PBEsol relaxation under constant forces in VASP (12 atoms): 66 s on 16 vCPUs (AMD EPYC).", "PBEsol levels on a fine mesh in VASP, 4 runs (12 to 24 atoms): 126 to 295 s each on 16 vCPUs (AMD EPYC, Intel Xeon).", "LDA relaxation in VASP, 3 runs (12 to 24 atoms): 188 to 877 s each on 16 vCPUs (AMD EPYC).", "LDA forces on displaced atoms in VASP, 3 runs (12 to 24 atoms): 202 to 407 s each on 16 vCPUs (AMD EPYC, Intel Xeon).", "LDA permittivity and Born charges by perturbation theory in VASP (12 atoms): 296 s on 16 vCPUs (AMD EPYC).", "LDA relaxation under constant forces in VASP (12 atoms): 68 s on 16 vCPUs (AMD EPYC).", "LDA levels on a fine mesh in VASP (12 atoms): 172 s on 16 vCPUs (AMD EPYC).", "HSE06 single point in VASP, 3 runs (12 to 24 atoms): 457 to 667 s each on 32 vCPUs (AMD EPYC, Intel Xeon).", "dielectric-dependent hybrid single point in VASP (12 atoms): 351 s on 32 vCPUs (AMD EPYC)."]}